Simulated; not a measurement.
{"material": "amorphous Hf₀.₅Si₀.₅O₁.₂₂N₀.₅₂ on GaN", "family": "amorphous insulators on GaN and silicon carbide", "design": {"channel": "GaN", "host": "Hf", "guest": "Si", "share": 0.5, "nitrogen": 0.3}, "what": "one cell of amorphous Hf₀.₅Si₀.₅O₁.₂₂N₀.₅₂", "formula": "Hf21N22O51Si21", "method": "Quenched from the melt with the learned potential PET-MAD, which also gave the vibrations, and relaxed with its cell in r²SCAN (our DFT code). The gap with vibrations is from one snapshot, so its difference from the gap at rest is noisy. A gap is at Γ. It passes over one filled level for every 20 anions, and up to as many empty ones that are spread over fewer than ten atoms. The optical permittivity is from r²SCAN in VASP.", "check_against_measurements": {"summary": "Barriers for holes were compared with 18 photoemission values from three groups, mostly of simple oxides on GaN. A change of insulator within one group's values was 0.63 eV off, against 1.03 eV for predicting no change, but among the metal oxides alone it was hardly better than predicting no change. Barriers for electrons failed the same check (1.6 eV off, no better than no change), and oxynitrides, the interface's own dipole and the other properties are unchecked.", "properties": {"barrier for holes": {"bar": "missed, with an error in a change of 0.63 eV, where 0.5 was allowed and predicting no change gives 1.03", "least_change_taken_as_resolved": "0.65 eV"}}, "failed": {"barrier for electrons": "an error in a change of 1.63 eV, against a bar of 0.50 and 1.60 for predicting no change"}}, "known_limit": "Against 12 measured cases on GaN and SiC, ten of this method's conduction edges were within about 0.8 eV, as often high as low. MgO's was about 3 eV too low, and that of an oxide of Al and Ti 1.5 eV too high. So a change in the barrier for electrons between insulators was no better than predicting none.", "caveats": ["By our own rule, a cell is partly crystallised if its cations' strongest Bragg peak is over half a perfect crystal's. Glassy ones have 0.15 to 0.4 of it, and some lie between.", "The hybrid's gaps of these glasses can miss those of real films by about 2 eV either way. Silica's is 9.9 eV against a measured 8.9 (Afanas'ev and Stesmans, 2000), and MgO's barriers on GaN are 2.3 eV for holes and 0.1 for electrons, against a measured 1.2 and 2.8 (Supardan and colleagues, 2019)."], "quench_ps": 14.1, "partly_crystallised": false, "density_g_cm3": 5.834, "optical_permittivity_zz": 3.652, "gap_ev": {"r2scan": 3.833, "hse06": 4.746, "dielectric_dependent_pbe0": 5.696, "dielectric_dependent_pbe0_with_vibrations": 5.602}, "cations": {"Hf": {"anions_around": 6.0, "median_bond_angstrom": 2.118}, "Si": {"anions_around": 4.0, "median_bond_angstrom": 1.673}}, "largest_force_left_ev_angstrom": 0.048, "structure_from_learned_potential": {"lattice_angstrom": [[11.618, 0.0, 0.0], [0.0, 11.618, 0.0], [0.0, 0.0, 11.618]], "sites_fractional": [["O", 0.7131, 0.4521, 0.8622], ["O", 0.1806, 0.0351, 0.9197], ["O", 0.9565, 0.3258, 0.3257], ["N", 0.1576, 0.3868, 0.471], ["Hf", 0.3428, 0.3984, 0.2433], ["O", 0.5156, 0.4711, 0.736], ["O", 0.8461, 0.3271, 0.9948], ["Hf", 0.7828, 0.9587, 0.0977], ["Si", 0.0945, 0.3288, 0.3456], ["Hf", 0.192, 0.8237, 0.4316], ["N", 0.1674, 0.0448, 0.1639], ["Hf", 0.6476, 0.8341, 0.7933], ["Si", 0.022, 0.7108, 0.2143], ["O", 0.8552, 0.8438, 0.996], ["Hf", 0.0206, 0.0623, 0.4911], ["O", 0.0782, 0.3914, 0.6812], ["Hf", 0.1774, 0.7063, 0.7103], ["Si", 0.7871, 0.6323, 0.1119], ["Hf", 0.1486, 0.3812, 0.8504], ["Hf", 0.6463, 0.7968, 0.4898], ["O", 0.3188, 0.2241, 0.1989], ["N", 0.7639, 0.3059, 0.4506], ["O", 0.5687, 0.2163, 0.1254], ["O", 0.9894, 0.6025, 0.663], ["Si", 0.0531, 0.9644, 0.2049], ["Si", 0.0796, 0.0694, 0.833], ["O", 0.0698, 0.9491, 0.3474], ["N", 0.0885, 0.6178, 0.1236], ["O", 0.3084, 0.5372, 0.3646], ["N", 0.4022, 0.0451, 0.0039], ["O", 0.1089, 0.034, 0.7012], ["Hf", 0.0269, 0.6061, 0.9488], ["O", 0.8444, 0.4329, 0.6301], ["Si", 0.8333, 0.4508, 0.9289], ["Si", 0.9242, 0.8588, 0.8757], ["O", 0.9256, 0.01, 0.1693], ["Si", 0.4144, 0.7492, 0.639], ["Si", 0.5296, 0.9532, 0.2918], ["N", 0.302, 0.8183, 0.5742], ["O", 0.5158, 0.2603, 0.6312], ["O", 0.8988, 0.1153, 0.3907], ["N", 0.956, 0.4588, 0.8444], ["O", 0.9625, 0.9988, 0.872], ["N", 0.6642, 0.7246, 0.1052], ["Hf", 0.2565, 0.0936, 0.3025], ["O", 0.3751, 0.053, 0.7581], ["O", 0.0366, 0.2036, 0.8525], ["O", 0.5774, 0.1737, 0.3559], ["N", 0.861, 0.5484, 0.4312], ["N", 0.512, 0.7023, 0.5417], ["O", 0.0289, 0.213, 0.5664], ["Si", 0.1347, 0.2971, 0.5867], ["Si", 0.78, 0.443, 0.5015], ["O", 0.1536, 0.5726, 0.8287], ["O", 0.0302, 0.7654, 0.8688], ["Si", 0.2431, 0.5064, 0.4836], ["N", 0.7472, 0.0841, 0.9932], ["O", 0.1717, 0.6153, 0.5357], ["N", 0.8298, 0.8382, 0.7698], ["O", 0.2445, 0.2319, 0.6422], ["Hf", 0.3541, 0.6784, 0.1741], ["Hf", 0.2623, 0.1346, 0.0375], ["O", 0.4286, 0.7578, 0.0217], ["Hf", 0.3894, 0.9159, 0.8889], ["O", 0.6328, 0.0183, 0.2083], ["O", 0.6141, 0.6944, 0.8813], ["N", 0.8757, 0.694, 0.2195], ["O", 0.6873, 0.9025, 0.6268], ["N", 0.3468, 0.6457, 0.7191], ["N", 0.4904, 0.6052, 0.2514], ["O", 0.364, 0.4851, 0.5616], ["O", 0.2627, 0.2548, 0.9063], ["O", 0.5145, 0.8273, 0.2318], ["Hf", 0.857, 0.187, 0.9026], ["Si", 0.6385, 0.1674, 0.2334], ["Hf", 0.629, 0.3396, 0.768], ["Si", 0.8483, 0.239, 0.3535], ["N", 0.6359, 0.4734, 0.5061], ["O", 0.5896, 0.9332, 0.4135], ["Hf", 0.3837, 0.234, 0.7616], ["Si", 0.8303, 0.8838, 0.6333], ["O", 0.8332, 0.7777, 0.5346], ["Hf", 0.5023, 0.5554, 0.4301], ["O", 0.2483, 0.8538, 0.7908], ["Hf", 0.9754, 0.6724, 0.5073], ["O", 0.478, 0.8403, 0.733], ["N", 0.5804, 0.9075, 0.9386], ["O", 0.307, 0.4102, 0.7676], ["Hf", 0.5663, 0.1179, 0.9853], ["Si", 0.162, 0.4916, 0.1287], ["O", 0.0588, 0.7096, 0.3537], ["Hf", 0.2614, 0.9748, 0.6528], ["O", 0.744, 0.531, 0.2061], ["N", 0.6786, 0.6904, 0.3526], ["O", 0.7663, 0.2297, 0.7733], ["O", 0.4674, 0.3813, 0.3703], ["O", 0.7702, 0.2096, 0.238], ["O", 0.2769, 0.7743, 0.2938], ["O", 0.0734, 0.8058, 0.5738], ["Si", 0.9569, 0.4716, 0.7014], ["O", 0.9057, 0.9882, 0.5914], ["O", 0.2156, 0.0077, 0.482], ["O", 0.1118, 0.435, 0.0084], ["Si", 0.7968, 0.6071, 0.3154], ["Si", 0.57, 0.7646, 0.9952], ["Hf", 0.5816, 0.2998, 0.4739], ["N", 0.3075, 0.5168, 0.1185], ["N", 0.5273, 0.2377, 0.8664], ["O", 0.1325, 0.194, 0.3669], ["Si", 0.3882, 0.508, 0.7053], ["O", 0.0597, 0.8331, 0.1576], ["N", 0.8551, 0.5781, 0.9994], ["N", 0.1612, 0.3969, 0.2385], ["O", 0.4074, 0.0125, 0.2976], ["Si", 0.5918, 0.7068, 0.2356]]}, "structure_after_r2scan": {"lattice_angstrom": [[11.633, -0.016, 0.022], [-0.016, 11.159, 0.163], [0.022, 0.163, 11.979]], "sites_fractional": [["O", 0.7086, 0.4434, 0.84], ["O", 0.2087, 0.0335, 0.9209], ["O", 0.9603, 0.3319, 0.3323], ["N", 0.151, 0.3925, 0.4766], ["Hf", 0.3475, 0.4061, 0.2446], ["O", 0.4831, 0.4198, 0.7308], ["O", 0.8365, 0.316, 0.9844], ["Hf", 0.7876, 0.9353, 0.1054], ["Si", 0.0974, 0.3332, 0.35], ["Hf", 0.197, 0.8196, 0.4377], ["N", 0.1672, 0.0565, 0.1486], ["Hf", 0.6385, 0.8331, 0.7983], ["Si", 0.018, 0.7081, 0.2116], ["O", 0.8623, 0.8256, 0.9981], ["Hf", 0.0113, 0.0398, 0.4784], ["O", 0.0662, 0.3714, 0.6841], ["Hf", 0.1926, 0.7186, 0.7593], ["Si", 0.7826, 0.6289, 0.1129], ["Hf", 0.1413, 0.3761, 0.8536], ["Hf", 0.6404, 0.8046, 0.4933], ["O", 0.3234, 0.2316, 0.1943], ["N", 0.7672, 0.3059, 0.4487], ["O", 0.5882, 0.2277, 0.1106], ["O", 0.9956, 0.5978, 0.65], ["Si", 0.0602, 0.9659, 0.1928], ["Si", 0.0974, 0.0579, 0.8465], ["O", 0.0904, 0.9586, 0.3292], ["N", 0.0685, 0.6067, 0.1215], ["O", 0.3065, 0.5467, 0.3624], ["N", 0.4126, 0.0505, 0.0166], ["O", 0.1216, 0.0081, 0.7225], ["Hf", 0.0143, 0.5961, 0.9555], ["O", 0.8393, 0.4303, 0.6284], ["Si", 0.82, 0.4445, 0.9184], ["Si", 0.9201, 0.8532, 0.8775], ["O", 0.9269, 0.0011, 0.1692], ["Si", 0.406, 0.7581, 0.6449], ["Si", 0.5344, 0.9693, 0.2924], ["N", 0.2804, 0.8346, 0.6126], ["O", 0.5421, 0.2369, 0.6192], ["O", 0.8947, 0.1078, 0.3834], ["N", 0.9472, 0.4586, 0.8395], ["O", 0.9763, 0.9914, 0.8872], ["N", 0.665, 0.7353, 0.11], ["Hf", 0.2493, 0.0854, 0.2961], ["O", 0.3735, 0.06, 0.7547], ["O", 0.052, 0.1971, 0.8608], ["O", 0.5858, 0.1837, 0.3365], ["N", 0.8578, 0.5562, 0.4296], ["N", 0.4931, 0.7168, 0.5368], ["O", 0.0475, 0.1839, 0.5639], ["Si", 0.1352, 0.29, 0.5871], ["Si", 0.778, 0.446, 0.501], ["O", 0.1509, 0.5654, 0.844], ["O", 0.0242, 0.7559, 0.8613], ["Si", 0.2364, 0.5184, 0.4768], ["N", 0.7575, 0.0645, 0.997], ["O", 0.1707, 0.6402, 0.514], ["N", 0.8229, 0.8482, 0.7756], ["O", 0.2524, 0.2195, 0.6326], ["Hf", 0.3534, 0.6892, 0.1822], ["Hf", 0.2778, 0.1493, 0.043], ["O", 0.434, 0.7563, 0.0406], ["Hf", 0.3824, 0.9354, 0.8884], ["O", 0.642, 0.023, 0.2055], ["O", 0.6111, 0.6909, 0.895], ["N", 0.87, 0.7005, 0.2133], ["O", 0.6765, 0.9035, 0.632], ["N", 0.3508, 0.641, 0.7244], ["N", 0.4895, 0.6059, 0.2548], ["O", 0.3551, 0.4944, 0.5556], ["O", 0.278, 0.2657, 0.904], ["O", 0.5143, 0.8376, 0.2384], ["Hf", 0.8663, 0.169, 0.9062], ["Si", 0.6522, 0.1786, 0.2199], ["Hf", 0.6455, 0.3123, 0.7481], ["Si", 0.8506, 0.2421, 0.352], ["N", 0.6325, 0.4745, 0.5073], ["O", 0.5934, 0.9468, 0.4122], ["Hf", 0.3917, 0.2503, 0.7672], ["Si", 0.8195, 0.8891, 0.6391], ["O", 0.8237, 0.7764, 0.5479], ["Hf", 0.4967, 0.5596, 0.4315], ["O", 0.2605, 0.814, 0.8684], ["Hf", 0.9728, 0.6803, 0.5021], ["O", 0.4743, 0.8414, 0.7379], ["N", 0.5753, 0.9126, 0.9353], ["O", 0.2763, 0.4078, 0.745], ["Hf", 0.5783, 0.112, 0.9852], ["Si", 0.1582, 0.4883, 0.1289], ["O", 0.0526, 0.7055, 0.3445], ["Hf", 0.2614, 0.0193, 0.6329], ["O", 0.7374, 0.5321, 0.2141], ["N", 0.6755, 0.7011, 0.3548], ["O", 0.7801, 0.205, 0.7746], ["O", 0.4591, 0.3822, 0.3805], ["O", 0.7819, 0.2252, 0.2334], ["O", 0.2789, 0.7919, 0.2977], ["O", 0.0435, 0.8477, 0.519], ["Si", 0.9532, 0.4674, 0.6984], ["O", 0.8911, 0.0002, 0.5942], ["O", 0.2292, 0.0088, 0.4679], ["O", 0.1108, 0.4225, 0.0134], ["Si", 0.7922, 0.6148, 0.3155], ["Si", 0.5674, 0.7684, 0.0011], ["Hf", 0.5857, 0.2934, 0.4663], ["N", 0.3008, 0.5282, 0.1214], ["N", 0.5406, 0.2212, 0.8541], ["O", 0.1385, 0.1952, 0.3653], ["Si", 0.3734, 0.4998, 0.695], ["O", 0.0701, 0.8295, 0.1515], ["N", 0.8396, 0.5669, 0.0001], ["N", 0.1654, 0.4018, 0.2453], ["O", 0.412, 0.0293, 0.2971], ["Si", 0.5909, 0.7136, 0.2385]]}, "run_times": ["r²SCAN and HSE06 on the channel's crystal in our DFT code (4 atoms): 11 s on 16 vCPUs (Intel Xeon).", "melt, quench and vibrations of the glass with PET-MAD, 6 runs (115 atoms): 854 to 1,051 s each on 4 vCPUs (Intel Xeon).", "r²SCAN relaxation of the glass in our DFT code, 6 runs (115 atoms): 236 to 653 s each on 16 vCPUs (AMD EPYC, Intel Xeon).", "levels of the glass in our DFT code, once with HSE06 and twice with dielectric-dependent PBE0, 6 runs (115 atoms): 371 to 862 s each on 16 vCPUs (AMD EPYC, Intel Xeon).", "melt and quench of the insulator on the channel with PET-MAD, 10 runs (291 atoms): 964 to 4,633 s each on 16 vCPUs (AMD EPYC, Intel Xeon).", "r²SCAN relaxation of the stack in our DFT code, 10 runs (381 atoms): 353 to 936 s each on 16 vCPUs (AMD EPYC, Intel Xeon)."]}